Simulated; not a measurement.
{"material": "amorphous SiO₂/largely crystalline HfO₂ with an oxide layer of Ge, at 10.9×10¹⁴ cations/cm²", "family": "thinner and thicker dipole layers between amorphous silica and largely crystalline hafnia", "design": {"dopant": "Ge", "codopant": null, "share": 50, "cations": 12}, "added_cations_1e14_per_cm2": {"Ge": 10.88}, "method": "Learned potentials made this structure. NEP89 quenched the two films, and PET-MAD relaxed them, and then, with every mass set to 25 u, melted the middle of the stack at 5000 K, held it at 3200 K for 4.5 ps, cooled it to 1400 K in 9 ps and then to 100 K, and relaxed it. r²SCAN at 500 eV (PAW, Γ point, dipole correction) then relaxed it for up to 12 steps, towards 0.12 eV/Å. Atoms tagged 0 stayed where the potentials put them, and those tagged 2 moved as one body. The undoped stacks' and crystalline oxides' values were calculated beforehand in the DFT code, with the same PAW files. A threshold shift is the vacuum step of a blank, which is the same stack with a layer of HfO₂, less this stack's. The blank's layer has as many cations as this one. What HSE06 adds to the blank is taken from a blank with eight. No cell was tested for whether bonds still join the silica to the hafnia.", "check_against_measurements": "At this dose the method failed its check. With La, Al and Y, mean shifts from the blank were 0.37 V off, where predicting no shift gives 0.29, though the three came out in the measured order. From the stack with no layer, which wasn't the check's zero, they were 0.20 V off. The measured values were interpolated or scaled from other doses, and the other elements and quantities are unchecked at this one. No measured shift was compared for Ge.", "limits": "There is no silicon channel, gate metal or fixed charge, and the layer was put at the interface by hand. The potentials have no explicit long-range electrostatics. PET-MAD's energies favour large dipoles more than r²SCAN's do, so it probably exaggerates differences between layers. The slab's free faces can set its gap. The melt's height is fixed by an assumed volume for each oxide, which the added thickness mostly repeats.", "note": "This is one small glass. Its step scatters from glass to glass by 0.6 to 1.2 V, depending on the layer, so only the mean of many is a prediction. A state's shares are as the DFT code divides it among the atoms, and another division would give other shares.", "zero_of_the_shifts": "The blank only adds HfO₂ to HfO₂, which should shift nothing, yet its vacuum step lies 0.41 ± 0.05 V from that of the stack with no layer, for an unknown cause. So the zero of these shifts is unsure by about that much, and those from the blank were mostly more negative than the measured ones. This layer's mean shift is negative from the blank and positive from the stack with no layer, so the calculation doesn't show which way it moves a threshold.", "threshold_shift_of_all_cells_V": {"mean": -0.323, "standard_error": 0.074, "cells": 127, "mean_from_the_stack_with_no_layer": 0.088}, "r2SCAN": {"vacuum_step_hafnia_less_silica_eV": -1.654, "slab_gap_eV": 3.526, "highest_filled_state_shares": {"Si": 0.0, "O": 0.93, "Hf": 0.06, "Ge": 0.0}, "lowest_empty_state_shares": {"Si": 0.01, "O": 0.59, "Hf": 0.03, "Ge": 0.37}, "threshold_shift_V": -0.01, "largest_force_left_eV_per_angstrom": 0.077, "dopants": {"Ge": {"effective_coordination_number": 4.13, "oxygen_bond_angstrom": 1.767, "share_of_its_oxygens_on_Si": 0.12, "share_of_its_oxygens_on_Hf": 0.39}}, "Si_O_Si_bridges": 46, "oxygens_on_one_Si": 4, "O_O_bonds": 0}, "structure_from_the_learned_potentials": {"cell_angstrom": [10.5, 10.5, 30.0], "elements": "Si O O Si O O O O O O O O O O Si O O O O Si O Si O Si O O O Si O O Si O Si Si O O O O O Si O O Si Si Si Si Si O O O O O O Si Si O O O Si Si Si Si O O O O O O Si Si O O O O O Hf O O Hf Hf O O O Hf Hf O Hf O Hf O O Hf O O O O O O O O O O Hf Hf O Hf O Hf Hf Hf O O Hf O O O O O O O O Hf O O O O O O Hf O O Hf O Hf Hf O Hf O Hf Hf Hf O O O O O Ge O O Ge O O O O O O Ge O Ge O O Ge Ge O Ge O O Ge O O Ge O O O Ge Ge O O O Ge", "tags": "011000001100101101111111010100100110011011101011111001101100001100000110122221121212221222111222221221211121111121112211121121211222111122212122111111111111111111111111111111111111", "positions_angstrom": [[5.218, 5.362, 7.784], [1.551, 5.542, 8.749], [7.92, 3.856, 9.101], [4.324, 3.213, 5.895], [1.137, 1.319, 5.711], [6.629, 0.207, 5.914], [0.399, 10.289, 7.865], [4.559, 6.758, 7.225], [2.78, 6.488, 13.529], [1.636, 1.677, 15.045], [2.836, 3.386, 5.253], [2.194, 7.564, 6.441], [0.933, 8.069, 9.569], [7.838, 1.337, 8.031], [1.453, 3.896, 8.806], [9.658, 5.99, 9.776], [4.456, 1.588, 6.024], [9.236, 9.303, 9.756], [6.242, 6.644, 11.483], [9.777, 1.632, 11.738], [5.447, 5.338, 9.359], [4.54, 9.683, 9.224], [3.972, 10.429, 10.563], [5.353, 2.39, 11.39], [0.028, 6.51, 5.293], [9.654, 0.049, 12.091], [10.154, 7.907, 7.446], [0.738, 6.487, 9.85], [5.563, 3.87, 5.019], [4.366, 4.037, 7.318], [2.219, 2.884, 11.491], [4.326, 9.26, 6.073], [7.028, 4.199, 5.721], [9.283, 4.695, 8.845], [9.731, 7.965, 12.137], [3.38, 8.829, 8.437], [7.637, 2.713, 5.929], [5.649, 8.611, 9.77], [5.642, 1.062, 12.329], [1.472, 2.885, 5.99], [3.818, 5.66, 11.298], [7.465, 9.05, 11.606], [6.103, 8.258, 11.299], [0.607, 7.782, 6.123], [2.491, 5.623, 12.202], [0.201, 0.11, 6.244], [9.04, 9.226, 11.382], [3.728, 2.312, 11.63], [0.884, 1.952, 11.581], [5.796, 3.952, 11.66], [5.028, 8.903, 12.335], [1.792, 2.91, 7.581], [9.182, 0.542, 5.932], [5.357, 5.374, 10.969], [7.686, 2.246, 9.382], [9.522, 5.233, 7.342], [6.182, 2.078, 10.005], [2.387, 3.454, 10.002], [10.381, 8.952, 8.678], [7.81, 1.194, 6.429], [5.103, 0.162, 6.465], [3.623, 8.076, 7.012], [10.412, 3.574, 9.161], [8.826, 1.787, 10.434], [5.194, 0.178, 8.073], [0.514, 9.245, 5.409], [6.644, 5.122, 7.016], [0.252, 3.848, 5.517], [9.777, 5.136, 5.755], [4.441, 10.416, 12.17], [2.067, 4.091, 12.563], [8.309, 4.967, 5.033], [8.402, 1.899, 18.886], [5.468, 8.467, 23.156], [5.469, 5.748, 22.972], [1.971, 7.002, 24.554], [1.97, 5.749, 22.972], [5.986, 6.813, 18.992], [8.985, 5.95, 20.837], [5.466, 1.747, 24.545], [7.322, 9.824, 21.112], [3.716, 0.454, 24.91], [3.708, 9.876, 21.287], [7.217, 9.585, 23.442], [0.218, 4.34, 23.459], [1.965, 3.222, 23.163], [3.565, 8.669, 19.528], [7.214, 2.894, 24.979], [8.965, 1.747, 24.548], [8.967, 3.225, 23.167], [2.219, 4.999, 19.23], [1.752, 6.251, 17.645], [7.263, 1.895, 21.182], [7.217, 8.149, 24.976], [1.961, 0.498, 22.958], [8.972, 5.753, 22.978], [8.964, 0.5, 22.959], [1.97, 8.469, 23.155], [9.31, 1.308, 16.164], [0.215, 2.894, 24.981], [5.466, 0.496, 22.958], [4.904, 7.117, 15.458], [3.717, 4.337, 23.452], [1.973, 0.917, 20.827], [0.354, 4.66, 21.221], [5.479, 5.945, 20.845], [3.719, 8.15, 24.974], [1.966, 6.046, 20.936], [7.106, 3.288, 19.759], [0.492, 3.712, 19.195], [9.016, 9.997, 18.905], [3.663, 4.579, 21.361], [5.468, 7.001, 24.554], [6.821, 0.299, 17.32], [5.411, 9.535, 19.374], [0.135, 1.901, 20.589], [7.214, 0.452, 24.915], [3.721, 5.706, 24.927], [9.012, 9.284, 16.046], [3.854, 1.845, 21.392], [0.179, 5.162, 17.841], [3.718, 9.585, 23.438], [7.15, 4.624, 21.343], [0.617, 8.074, 17.432], [7.219, 5.706, 24.932], [5.347, 1.988, 19.414], [8.969, 8.472, 23.164], [0.056, 9.886, 21.223], [8.969, 0.785, 20.772], [5.468, 3.221, 23.16], [0.226, 5.706, 24.935], [1.964, 1.747, 24.546], [7.188, 7.149, 21.083], [5.487, 0.549, 20.843], [7.206, 8.402, 19.473], [8.878, 4.356, 19.561], [0.219, 9.587, 23.44], [0.213, 0.452, 24.915], [8.971, 7.004, 24.56], [0.166, 8.594, 19.598], [7.217, 4.339, 23.457], [3.836, 7.164, 20.899], [3.715, 2.895, 24.976], [0.222, 8.15, 24.974], [2.645, 5.469, 16.1], [3.262, 0.102, 13.278], [2.644, 0.252, 14.914], [5.916, 5.056, 16.927], [9.117, 2.53, 12.916], [3.98, 3.16, 20.146], [1.514, 9.454, 15.204], [5.828, 2.358, 15.778], [4.716, 4.537, 14.366], [6.459, 9.967, 14.837], [3.815, 7.412, 17.855], [5.279, 4.348, 19.563], [6.001, 4.072, 15.458], [10.481, 7.2, 14.81], [7.421, 8.648, 15.504], [1.295, 6.241, 11.335], [0.694, 2.427, 17.684], [0.141, 8.594, 15.844], [9.298, 7.007, 13.529], [0.167, 7.178, 21.13], [5.397, 6.8, 17.195], [8.99, 7.425, 19.311], [7.742, 7.494, 14.233], [8.513, 0.7, 17.591], [7.561, 4.225, 14.733], [10.331, 3.736, 15.17], [9.082, 3.914, 13.972], [1.838, 7.468, 19.422], [1.957, 9.994, 19.376], [6.813, 7.998, 17.046], [3.753, 5.939, 14.863], [0.306, 2.299, 16.034], [9.353, 5.351, 13.012], [4.015, 0.231, 16.054], [2.393, 2.565, 19.608], [5.733, 0.642, 15.947]]}, "structure_after_r2SCAN": {"cell_angstrom": [10.5, 10.5, 30.0], "elements": "Si O O Si O O O O O O O O O O Si O O O O Si O Si O Si O O O Si O O Si O Si Si O O O O O Si O O Si Si Si Si Si O O O O O O Si Si O O O Si Si Si Si O O O O O O Si Si O O O O O Hf O O Hf Hf O O O Hf Hf O Hf O Hf O O Hf O O O O O O O O O O Hf Hf O Hf O Hf Hf Hf O O Hf O O O O O O O O Hf O O O O O O Hf O O Hf O Hf Hf O Hf O Hf Hf Hf O O O O O Ge O O Ge O O O O O O Ge O Ge O O Ge Ge O Ge O O Ge O O Ge O O O Ge Ge O O O Ge", "tags": "011000001100101101111111010100100110011011101011111001101100001100000110122221121212221222111222221221211121111121112211121121211222111122212122111111111111111111111111111111111111", "positions_angstrom": [[5.218, 5.362, 7.784], [1.59, 5.558, 8.75], [7.964, 3.851, 9.12], [4.324, 3.213, 5.895], [1.137, 1.319, 5.711], [6.629, 0.207, 5.914], [0.399, 10.289, 7.865], [4.559, 6.758, 7.225], [2.922, 6.411, 13.515], [1.866, 1.653, 15.011], [2.836, 3.386, 5.253], [2.194, 7.564, 6.441], [0.944, 8.088, 9.57], [7.838, 1.337, 8.031], [1.49, 3.912, 8.799], [9.704, 5.996, 9.783], [4.456, 1.588, 6.024], [9.209, 9.282, 9.72], [6.302, 6.621, 11.465], [9.871, 1.573, 11.685], [5.49, 5.333, 9.346], [4.563, 9.665, 9.211], [4.009, 10.411, 10.552], [5.42, 2.373, 11.376], [0.028, 6.51, 5.293], [9.737, -0.008, 12.036], [10.154, 7.907, 7.446], [0.779, 6.502, 9.857], [5.563, 3.87, 5.019], [4.366, 4.037, 7.318], [2.285, 2.858, 11.446], [4.326, 9.26, 6.073], [7.028, 4.199, 5.721], [9.317, 4.704, 8.853], [9.795, 7.903, 12.024], [3.38, 8.829, 8.437], [7.637, 2.713, 5.929], [5.685, 8.601, 9.756], [5.7, 1.041, 12.313], [1.472, 2.885, 5.99], [3.887, 5.596, 11.277], [7.51, 9.021, 11.616], [6.153, 8.232, 11.28], [0.607, 7.782, 6.123], [2.562, 5.588, 12.179], [0.201, 0.11, 6.244], [9.076, 9.187, 11.345], [3.8, 2.313, 11.589], [0.975, 1.892, 11.517], [5.893, 3.928, 11.629], [5.081, 8.872, 12.316], [1.792, 2.91, 7.581], [9.182, 0.542, 5.932], [5.429, 5.344, 10.954], [7.739, 2.237, 9.381], [9.522, 5.233, 7.342], [6.242, 2.042, 10.001], [2.446, 3.451, 9.967], [10.381, 8.952, 8.678], [7.81, 1.194, 6.429], [5.103, 0.162, 6.465], [3.623, 8.076, 7.012], [10.455, 3.597, 9.178], [8.899, 1.76, 10.404], [5.194, 0.178, 8.073], [0.514, 9.245, 5.409], [6.644, 5.122, 7.016], [0.252, 3.848, 5.517], [9.777, 5.136, 5.755], [4.513, 10.385, 12.137], [2.1, 4.062, 12.519], [8.309, 4.967, 5.033], [8.641, 1.749, 18.764], [5.73, 8.325, 23.021], [5.731, 5.606, 22.836], [2.233, 6.86, 24.418], [2.232, 5.607, 22.836], [6.234, 6.659, 18.872], [9.23, 5.815, 20.706], [5.728, 1.605, 24.41], [7.59, 9.689, 20.97], [3.978, 0.312, 24.774], [3.955, 9.733, 21.155], [7.479, 9.442, 23.307], [0.48, 4.198, 23.324], [2.227, 3.08, 23.028], [3.813, 8.525, 19.41], [7.476, 2.752, 24.844], [9.226, 1.605, 24.412], [9.229, 3.083, 23.031], [2.466, 4.863, 19.108], [1.985, 6.107, 17.539], [7.515, 1.759, 21.058], [7.479, 8.007, 24.84], [2.223, 0.356, 22.823], [9.234, 5.611, 22.843], [9.226, 0.358, 22.824], [2.232, 8.327, 23.02], [9.496, 1.208, 16.017], [0.477, 2.751, 24.846], [5.728, 0.354, 22.822], [5.13, 6.968, 15.348], [3.979, 4.195, 23.317], [2.228, 0.771, 20.694], [0.611, 4.517, 21.1], [5.732, 5.798, 20.715], [3.981, 8.008, 24.839], [2.218, 5.911, 20.811], [7.362, 3.141, 19.63], [0.74, 3.571, 19.089], [9.294, 9.864, 18.764], [3.913, 4.424, 21.227], [5.73, 6.858, 24.419], [7.059, 0.161, 17.229], [5.662, 9.384, 19.263], [0.392, 1.761, 20.477], [7.476, 0.31, 24.779], [3.983, 5.563, 24.791], [9.216, 9.172, 15.97], [4.109, 1.698, 21.266], [0.419, 5.011, 17.729], [3.98, 9.443, 23.303], [7.404, 4.487, 21.206], [0.824, 7.909, 17.316], [7.48, 5.564, 24.797], [5.597, 1.828, 19.281], [9.23, 8.329, 23.029], [0.323, 9.75, 21.09], [9.226, 0.648, 20.643], [5.73, 3.079, 23.025], [0.488, 5.564, 24.8], [2.226, 1.605, 24.411], [7.431, 7.014, 20.965], [5.748, 0.404, 20.708], [7.452, 8.249, 19.346], [9.138, 4.208, 19.452], [0.481, 9.445, 23.305], [0.475, 0.31, 24.78], [9.232, 6.862, 24.425], [0.413, 8.449, 19.472], [7.479, 4.197, 23.322], [4.086, 7.012, 20.773], [3.977, 2.752, 24.84], [0.484, 8.008, 24.839], [2.879, 5.296, 16.018], [3.339, 0.084, 13.232], [2.833, 0.207, 14.894], [6.117, 4.92, 16.84], [9.245, 2.447, 12.891], [4.24, 3.008, 20.01], [1.701, 9.427, 15.225], [6.06, 2.244, 15.707], [4.896, 4.386, 14.274], [6.673, 9.865, 14.742], [4.053, 7.274, 17.738], [5.529, 4.196, 19.435], [6.194, 3.954, 15.367], [10.706, 7.156, 14.642], [7.623, 8.544, 15.412], [1.386, 6.267, 11.329], [0.844, 2.239, 17.613], [0.343, 8.489, 15.75], [9.468, 6.925, 13.423], [0.417, 7.033, 21.0], [5.628, 6.663, 17.082], [9.231, 7.283, 19.191], [7.927, 7.376, 14.158], [8.76, 0.556, 17.461], [7.756, 4.172, 14.669], [10.518, 3.661, 15.108], [9.271, 3.846, 13.914], [2.088, 7.339, 19.308], [2.217, 9.86, 19.238], [7.03, 7.871, 16.943], [3.958, 5.804, 14.774], [0.483, 2.209, 15.949], [9.549, 5.266, 12.932], [4.238, 0.142, 15.978], [2.649, 2.421, 19.469], [5.963, 0.53, 15.871]]}, "run_times": ["melt and quench of 2 cells with the learned potential PET-MAD, 64 runs (180 atoms): 3,212 to 9,440 s each on 4 vCPUs (AMD EPYC, Intel Xeon).", "r²SCAN relaxation, 128 runs (180 atoms): 86 to 940 s each on 16 vCPUs (AMD EPYC, Intel Xeon).", "HSE06 single point, 4 runs (180 atoms): 495 to 1,134 s each on 16 vCPUs (AMD EPYC)."]}